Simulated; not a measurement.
{"material": "amorphous SiO₂/largely crystalline HfO₂ with an oxide layer of 50% Mg and 50% V, at 3.6×10¹⁴ cations/cm²", "family": "thinner and thicker dipole layers between amorphous silica and largely crystalline hafnia", "design": {"dopant": "V", "codopant": "Mg", "share": 50, "cations": 4}, "added_cations_1e14_per_cm2": {"Mg": 1.81, "V": 1.81}, "method": "Learned potentials made this structure. NEP89 quenched the two films, and PET-MAD relaxed them, and then, with every mass set to 25 u, melted the middle of the stack at 5000 K, held it at 3200 K for 4.5 ps, cooled it to 1400 K in 9 ps and then to 100 K, and relaxed it. r²SCAN at 500 eV (PAW, Γ point, dipole correction) then relaxed it for up to 12 steps, towards 0.12 eV/Å. Atoms tagged 0 stayed where the potentials put them, and those tagged 2 moved as one body. The undoped stacks' and crystalline oxides' values were calculated beforehand in the DFT code, with the same PAW files. A threshold shift is the vacuum step of a blank, which is the same stack with a layer of HfO₂, less this stack's. The blank's layer has as many cations as this one. What HSE06 adds to the blank is taken from a blank with eight. No cell was tested for whether bonds still join the silica to the hafnia.", "check_against_measurements": "At this dose the method failed its check. With La, Al and Y, mean shifts from the blank were 0.165 V off, where predicting no shift gives 0.166, though the three came out in the measured order. From the stack with no layer, which wasn't the check's zero, they were 0.05 V off. The measured values were interpolated or scaled from other doses, and the other elements and quantities are unchecked at this one. Measured with Mg alone, in other stacks: −0.2 V (Ritzenthaler et al., ICICDT 2015) and −0.5 V (Sato et al., VLSI Symposium 2008), both at unknown doses. No measured shift was compared for V.", "limits": "There is no silicon channel, gate metal or fixed charge, and the layer was put at the interface by hand. The potentials have no explicit long-range electrostatics. PET-MAD's energies favour large dipoles more than r²SCAN's do, so it probably exaggerates differences between layers. The slab's free faces can set its gap. The melt's height is fixed by an assumed volume for each oxide, which the added thickness mostly repeats.", "note": "This is one small glass. Its step scatters from glass to glass by 0.6 to 1.2 V, depending on the layer, so only the mean of many is a prediction. A state's shares are as the DFT code divides it among the atoms, and another division would give other shares.", "zero_of_the_shifts": "The blank only adds HfO₂ to HfO₂, which should shift nothing, yet its vacuum step lies 0.21 ± 0.05 V from that of the stack with no layer, for an unknown cause. So the zero of these shifts is unsure by about that much, and those from the blank were mostly more negative than the measured ones. This layer's mean shift is negative from the blank and positive from the stack with no layer, so the calculation doesn't show which way it moves a threshold.", "threshold_shift_of_all_cells_V": {"mean": -0.188, "standard_error": 0.069, "cells": 125, "mean_from_the_stack_with_no_layer": 0.022}, "r2SCAN": {"vacuum_step_hafnia_less_silica_eV": -0.911, "slab_gap_eV": 2.986, "highest_filled_state_shares": {"Si": 0.0, "O": 0.95, "Hf": 0.05, "Mg": 0.0, "V": 0.0}, "lowest_empty_state_shares": {"Si": 0.01, "O": 0.27, "Hf": 0.02, "Mg": 0.0, "V": 0.7}, "threshold_shift_V": -0.952, "largest_force_left_eV_per_angstrom": 0.093, "dopants": {"Mg": {"effective_coordination_number": 3.91, "oxygen_bond_angstrom": 1.975, "share_of_its_oxygens_on_Si": 0.38, "share_of_its_oxygens_on_Hf": 0.38}, "V": {"effective_coordination_number": 3.78, "oxygen_bond_angstrom": 1.723, "share_of_its_oxygens_on_Si": 0.0, "share_of_its_oxygens_on_Hf": 0.75}}, "Si_O_Si_bridges": 47, "oxygens_on_one_Si": 2, "O_O_bonds": 0}, "structure_from_the_learned_potentials": {"cell_angstrom": [10.5, 10.5, 28.0], "elements": "Si O Si O O O O O O Si O O O O Si Si O Si O Si O O O O Si O Si Si O O Si O O Si Si Si O O O Si O Si O O O Si Si Si Si O O O O O O O O O O O Si Si O O Si O O Si O O O O Hf O O O O O O O O O O O Hf Hf Hf O Hf O O O O O Hf Hf O O Hf O Hf O O O Hf O O O O Hf Hf O O Hf O O O O Hf Hf O O Hf Hf O O Hf O O Hf O O O Hf Hf O O O Hf O Hf O Hf O Mg V O O V O O O Mg O O", "tags": "11101010110010101110000110000110000010011010110111100110111000100001110011112122211211121222111221212222121122212221211121121112211112211221222211111111111", "positions_angstrom": [[6.213, 9.833, 10.891], [10.159, 1.05, 10.33], [2.375, 8.779, 11.728], [9.895, 1.526, 6.28], [6.055, 2.72, 12.384], [2.95, 8.216, 5.558], [3.227, 8.647, 13.098], [3.954, 6.67, 8.983], [8.588, 2.17, 12.251], [9.743, 1.082, 11.93], [7.539, 0.433, 5.512], [5.524, 9.154, 5.483], [1.295, 7.563, 11.814], [8.316, 4.594, 7.924], [8.222, 8.888, 12.822], [4.426, 3.384, 8.806], [3.464, 1.814, 12.553], [7.231, 4.505, 9.106], [1.9, 2.215, 10.589], [0.412, 2.685, 6.823], [1.203, 8.597, 7.469], [1.874, 0.763, 8.448], [1.94, 2.366, 6.407], [7.408, 5.883, 9.976], [8.292, 6.034, 11.344], [10.326, 4.081, 6.258], [7.068, 9.426, 5.953], [8.041, 10.284, 8.553], [0.317, 2.795, 8.452], [5.566, 8.581, 10.106], [1.986, 1.388, 11.992], [9.375, 7.399, 7.504], [2.1, 6.208, 7.052], [9.219, 7.242, 5.886], [4.06, 9.236, 6.213], [2.875, 1.327, 7.258], [0.564, 1.642, 12.755], [3.12, 4.274, 8.478], [8.546, 5.795, 5.561], [7.492, 3.263, 11.809], [6.633, 9.46, 12.46], [1.636, 7.568, 6.28], [8.206, 7.549, 11.883], [5.764, 4.244, 8.453], [7.492, 3.304, 10.179], [4.793, 2.05, 11.614], [8.265, 1.59, 6.389], [4.229, 8.237, 9.24], [0.536, 6.81, 10.601], [4.491, 3.016, 10.37], [7.56, 10.216, 10.084], [0.289, 7.352, 5.353], [3.415, 0.221, 6.214], [9.886, 5.797, 11.095], [3.065, 8.696, 10.26], [9.588, 9.929, 8.217], [7.801, 4.794, 12.305], [5.188, 0.564, 11.042], [9.214, 10.098, 12.34], [7.849, 1.303, 7.967], [10.303, 8.498, 8.267], [2.657, 5.803, 8.527], [1.511, 5.97, 9.642], [7.112, 9.356, 7.585], [8.732, 4.411, 6.38], [4.313, 8.902, 7.764], [8.168, 8.371, 5.352], [0.899, 1.662, 9.442], [1.848, 10.299, 11.722], [10.4, 8.057, 9.792], [4.19, 2.051, 7.903], [7.878, 3.098, 5.887], [4.419, 10.064, 17.167], [9.549, 8.802, 16.899], [0.765, 6.012, 18.994], [6.195, 8.888, 16.998], [0.802, 4.296, 22.647], [4.27, 3.29, 18.74], [4.304, 4.296, 22.647], [0.803, 9.545, 22.648], [9.555, 1.887, 20.638], [4.359, 0.788, 18.968], [0.831, 3.293, 18.841], [7.803, 9.544, 22.647], [7.839, 10.038, 17.396], [4.199, 4.718, 17.254], [6.038, 7.483, 18.507], [4.305, 9.545, 22.647], [2.557, 7.406, 18.503], [6.054, 9.862, 20.828], [6.052, 1.889, 20.638], [9.555, 9.862, 20.827], [9.557, 0.792, 17.022], [2.429, 8.701, 16.799], [0.863, 4.72, 17.406], [2.553, 8.394, 22.218], [4.3, 7.105, 22.585], [4.112, 9.575, 15.219], [9.554, 3.145, 22.22], [2.502, 6.02, 17.07], [4.304, 5.73, 21.117], [7.806, 4.296, 22.648], [7.806, 7.103, 22.588], [4.305, 1.855, 22.594], [9.589, 7.428, 18.509], [2.553, 4.614, 20.829], [4.266, 8.571, 18.607], [2.587, 0.713, 17.112], [9.555, 4.609, 20.825], [6.054, 3.145, 22.221], [9.555, 8.394, 22.219], [7.824, 0.741, 18.999], [0.804, 7.103, 22.592], [4.305, 0.483, 21.122], [2.548, 7.14, 20.634], [4.323, 6.024, 18.958], [0.805, 1.854, 22.593], [2.491, 3.531, 16.942], [7.957, 4.681, 17.223], [0.798, 10.092, 17.274], [2.556, 1.892, 20.64], [6.122, 0.866, 17.008], [9.599, 2.161, 18.524], [2.554, 3.147, 22.222], [0.788, 0.761, 18.97], [0.82, 8.567, 18.708], [2.591, 2.128, 18.527], [6.055, 4.612, 20.83], [6.055, 7.138, 20.636], [6.059, 2.225, 18.523], [9.66, 3.604, 16.949], [9.737, 6.164, 16.862], [7.891, 3.242, 18.748], [7.805, 0.48, 21.12], [0.803, 5.732, 21.118], [6.105, 3.793, 17.155], [5.748, 7.065, 13.987], [7.804, 1.853, 22.59], [0.805, 0.482, 21.121], [8.445, 8.514, 14.327], [7.806, 5.729, 21.118], [9.557, 7.138, 20.636], [6.054, 8.395, 22.218], [2.555, 9.866, 20.83], [9.771, 7.559, 15.335], [2.287, 8.844, 14.938], [5.66, 6.367, 16.821], [1.246, 7.539, 14.77], [5.915, 5.865, 15.121], [7.86, 8.552, 18.818], [1.211, 10.089, 15.056], [7.514, 5.226, 15.261], [5.087, 8.841, 13.741], [7.78, 6.022, 18.781], [4.622, 4.785, 15.127]]}, "structure_after_r2SCAN": {"cell_angstrom": [10.5, 10.5, 28.0], "elements": "Si O Si O O O O O O Si O O O O Si Si O Si O Si O O O O Si O Si Si O O Si O O Si Si Si O O O Si O Si O O O Si Si Si Si O O O O O O O O O O O Si Si O O Si O O Si O O O O Hf O O O O O O O O O O O Hf Hf Hf O Hf O O O O O Hf Hf O O Hf O Hf O O O Hf O O O O Hf Hf O O Hf O O O O Hf Hf O O Hf Hf O O Hf O O Hf O O O Hf Hf O O O Hf O Hf O Hf O Mg V O O V O O O Mg O O", "tags": "11101010110010101110000110000110000010011010110111100110111000100001110011112122211211121222111221212222121122212221211121121112211112211221222211111111111", "positions_angstrom": [[6.257, 9.807, 10.911], [10.191, 1.021, 10.315], [2.479, 8.776, 11.717], [9.895, 1.526, 6.28], [6.08, 2.705, 12.377], [2.95, 8.216, 5.558], [3.445, 8.617, 13.005], [3.954, 6.67, 8.983], [8.59, 2.083, 12.216], [9.787, 1.041, 11.912], [7.539, 0.433, 5.512], [5.524, 9.154, 5.483], [1.377, 7.573, 11.798], [8.316, 4.594, 7.924], [8.348, 8.83, 12.806], [4.426, 3.384, 8.806], [3.487, 1.834, 12.557], [7.237, 4.48, 9.11], [1.921, 2.193, 10.59], [0.412, 2.685, 6.823], [1.203, 8.597, 7.469], [1.874, 0.763, 8.448], [1.94, 2.366, 6.407], [7.446, 5.843, 9.992], [8.352, 5.979, 11.347], [10.326, 4.081, 6.258], [7.068, 9.426, 5.953], [8.041, 10.284, 8.553], [0.317, 2.795, 8.452], [5.582, 8.564, 10.127], [2.018, 1.378, 12.003], [9.375, 7.399, 7.504], [2.1, 6.208, 7.052], [9.219, 7.242, 5.886], [4.06, 9.236, 6.213], [2.875, 1.327, 7.258], [0.585, 1.632, 12.742], [3.12, 4.274, 8.478], [8.546, 5.795, 5.561], [7.521, 3.205, 11.787], [6.758, 9.419, 12.449], [1.636, 7.568, 6.28], [8.271, 7.502, 11.864], [5.764, 4.244, 8.453], [7.5, 3.261, 10.158], [4.818, 2.029, 11.62], [8.265, 1.59, 6.389], [4.25, 8.234, 9.237], [0.573, 6.819, 10.611], [4.515, 2.974, 10.358], [7.578, 10.213, 10.082], [0.289, 7.352, 5.353], [3.415, 0.221, 6.214], [9.952, 5.775, 11.118], [3.068, 8.744, 10.203], [9.588, 9.929, 8.217], [7.868, 4.724, 12.29], [5.222, 0.527, 11.094], [9.323, 10.038, 12.3], [7.849, 1.303, 7.967], [10.303, 8.498, 8.267], [2.657, 5.803, 8.527], [1.519, 5.968, 9.638], [7.112, 9.356, 7.585], [8.732, 4.411, 6.38], [4.313, 8.902, 7.764], [8.168, 8.371, 5.352], [0.913, 1.664, 9.442], [1.909, 10.28, 11.79], [10.408, 8.046, 9.791], [4.19, 2.051, 7.903], [7.878, 3.098, 5.887], [4.88, 10.128, 17.078], [9.981, 8.853, 16.827], [1.205, 6.085, 18.917], [6.643, 8.933, 16.918], [1.255, 4.392, 22.583], [4.713, 3.346, 18.69], [4.757, 4.392, 22.583], [1.256, 9.641, 22.583], [10.008, 1.982, 20.574], [4.813, 0.849, 18.894], [1.279, 3.372, 18.782], [8.256, 9.64, 22.582], [8.275, 10.097, 17.334], [4.642, 4.753, 17.211], [6.472, 7.542, 18.428], [4.758, 9.64, 22.583], [2.978, 7.458, 18.439], [6.507, 9.958, 20.763], [6.505, 1.984, 20.574], [10.008, 9.957, 20.762], [9.991, 0.847, 16.977], [2.722, 8.68, 16.732], [1.308, 4.767, 17.34], [3.006, 8.49, 22.154], [4.753, 7.2, 22.521], [4.442, 9.484, 15.173], [10.008, 3.241, 22.156], [2.96, 6.058, 17.016], [4.757, 5.825, 21.053], [8.259, 4.391, 22.584], [8.259, 7.199, 22.524], [4.758, 1.95, 22.53], [10.021, 7.5, 18.449], [3.006, 4.709, 20.765], [4.681, 8.635, 18.479], [3.033, 0.724, 17.05], [10.008, 4.705, 20.761], [6.507, 3.24, 22.156], [10.008, 8.489, 22.154], [8.251, 0.828, 18.926], [1.257, 7.199, 22.527], [4.758, 0.578, 21.058], [3.001, 7.236, 20.569], [4.788, 6.105, 18.889], [1.258, 1.95, 22.529], [2.936, 3.566, 16.888], [8.41, 4.739, 17.166], [1.217, 10.144, 17.232], [3.009, 1.988, 20.575], [6.552, 0.92, 16.929], [10.046, 2.234, 18.459], [3.007, 3.242, 22.158], [1.243, 0.848, 18.903], [1.235, 8.647, 18.692], [3.034, 2.171, 18.453], [6.508, 4.708, 20.765], [6.508, 7.233, 20.571], [6.511, 2.281, 18.461], [10.106, 3.653, 16.886], [10.144, 6.215, 16.808], [8.347, 3.328, 18.694], [8.258, 0.575, 21.056], [1.256, 5.827, 21.053], [6.556, 3.84, 17.115], [6.093, 6.964, 13.867], [8.257, 1.949, 22.525], [1.258, 0.578, 21.056], [8.656, 8.466, 14.301], [8.259, 5.824, 21.054], [10.01, 7.233, 20.571], [6.507, 8.49, 22.153], [3.008, 9.961, 20.766], [10.103, 7.604, 15.271], [2.596, 8.849, 14.906], [6.113, 6.408, 16.726], [1.55, 7.552, 14.692], [6.339, 5.825, 15.054], [8.298, 8.635, 18.758], [1.569, 10.137, 15.005], [7.953, 5.222, 15.186], [5.299, 8.689, 13.674], [8.212, 6.104, 18.713], [5.054, 4.736, 15.1]]}, "run_times": ["melt and quench of 2 cells with the learned potential PET-MAD, 64 runs (155 atoms): 1,816 to 5,618 s each on 4 vCPUs (AMD EPYC, Intel Xeon).", "r²SCAN relaxation, 128 runs (155 atoms): 90 to 798 s each on 16 vCPUs (AMD EPYC, Intel Xeon).", "HSE06 single point, 4 runs (155 atoms): 434 to 780 s each on 16 vCPUs (AMD EPYC)."]}